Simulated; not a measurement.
{"formula": "Ca3Al2", "space_group": "C2/c", "property": "optical response and colour of a metal", "method": {"name": "r²SCAN", "program": "dft", "known_error": "In our tests on 21 metals, its reflectance near 633 nm missed the measured one by 4 percentage points in the median, but by 19 to 28 in copper, TiN and AuAl₂, and in an earlier test by 38 in VN."}, "notes": ["The spectrum is that of independent particles, without local fields or spin–orbit coupling. The free electrons' damping isn't calculated, but taken as 0.1 eV. The transitions between bands are smeared by 0.1 eV, and their lifetimes, which would smooth peaks and dips, are left out.", "A reflectance is a flat surface's at normal incidence, and the colour is that of its mirror reflection in daylight. They and ε are means over polarisations. The film is free-standing and has that mean ε, and the sunlight is AM1.5G. The sphere is far smaller than the wavelength, and a value for a range is a mean over photon energy.", "The lowest plasmon is taken as the first energy at which ε₁ rises through zero with an ε₂ under 2, or under 5 if that zero is sharp. The strongest peak of energy loss can lie far higher. Over 8 eV ε₁ often grazes zero, so the plasmon can be many eV wide, and another zero could have counted. Its energy hasn't been tested against measurement."], "values": {"unscreened_plasma_energy_of_free_electrons_eV": 2.75, "least_unscreened_plasma_energy_over_polarisations_eV": 2.51, "polarisation_of_plasmon_and_onset": "in the direction in which the crystal conducts best", "lowest_plasmon_eV": 11.15, "interband_onset_eV": null, "reflectance_percent": {"450 nm": 58, "550 nm": 61, "633 nm": 64, "650 nm": 64}, "permittivity_at_633_nm": {"ε1": -9.1, "ε2": 13}, "interband_ε2": {"0.5 eV": 35, "0.75 eV": 35, "1 eV": 31, "1.25 eV": 42, "1.5 eV": 25, "2 eV": 12, "3 eV": 4.7, "5 eV": 4.6}, "plasmonic_quality_−ε1/ε2_at_633_nm": 0.69, "colour_CIELAB": {"L*": 83, "a*": 0, "b*": 4, "C*": 4}, "sunlight_absorbed_by_an_opaque_piece_percent": 39, "daylight_through_a_10_nm_film_percent": 37, "width_of_hyperbolic_range_eV": 0.0, "absorption_of_a_small_sphere_in_water_um2_per_um3": {"400 to 700 nm": 34, "700 to 1350 nm": 5.1}, "mean_interband_ε2_from_800_to_2500_nm": 34}, "structure": {"cell": {"a": 8.639, "b": 8.37, "c": 8.534, "beta": 109.32}, "sites": [["Ca", "4e", 0, 0.18, 0.25], ["Ca", "8f", 0.2044, 0.4559, 0.9734], ["Al", "8f", 0.0931, 0.2091, 0.657]], "relaxed_in": "r²SCAN", "starting_structure": "a calculated one, made by putting other elements into a structure from the Materials Project or the Crystallography Open Database and relaxing it with the learned potential PET-OMat"}, "ground_state": {"method": "r²SCAN", "program": "dft", "energy_above_hull_meV_per_atom": 18, "magnetic_order": "none"}, "notes_on_the_results": {"notes": ["The free electrons' plasma energy is 2.75 eV (3.1 at 40° from c, 2.6 along b and 2.5 at 21° from a). The plasmon is given for light polarised in the direction in which the crystal conducts best. That polarisation's ε₁ first rises through zero at 0.96 eV, but with an ε₂ of 21 that is too damped to count as a plasmon. The lowest zero that is sharp, or has little loss, is the plasmon at 11.15 eV.", "Up to 8 eV, the mean ε₂ of the transitions between bands has a local peak of 43 at 1.2 eV. For light polarised in the direction in which the crystal conducts best, the ε₂ of the transitions between bands is already over 1 at 0.3 eV, the lowest energy that is looked at, so no onset is given. A clear window, in which it stays under 1 just above the plasmon, is looked for only where the plasmon lies under 5 eV.", "At 633 nm, by axis, ε is −13 + 12i at 29° from a, −9.0 + 15i along b and −4.8 + 13i at 48° from c. Depending on the polarisation, the reflectance runs from 56 to 72%, a contrast of 16 points.", "The absorption of a small sphere of it in water has no strong, clear peak between 0.5 and 5 eV, but rises to 90 μm² per μm³ by 5 eV. The sphere's plasmon needs ε₁ near −3.5 and a small ε₂.", "From 3.23 eV to 4.01 eV, ε₁ is negative for one polarisation and positive for another, and that is the widest of several such stretches. But to count as hyperbolic it has to be larger in size than ε₂ in both, and no such range is 0.05 eV wide. Within that stretch it comes nearest at 3.60 eV, where ε is −1.8 + 4.1i along b and 0.72 + 5.4i nearly perpendicular to the ab plane."]}, "run_times": {"this_property": ["r²SCAN single point with independent-particle optics (10 atoms, 243 k-points, 147 bands, k·p interpolation between the k-points): 43 s on 16 vCPUs (AMD EPYC)."]}}